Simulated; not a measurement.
{"formula": "YS", "space_group": "Fm-3m", "property": "the thermal expansion, the Grüneisen parameter, and the volume and bulk modulus when warm", "method": {"name": "quasi-harmonic phonons, starting from the crystal as relaxed in r²SCAN", "program": "The DFT code; the learned potential PET-OMAD; the learned potential PET-MAD; the learned potential PET-OMat", "settings": {"functional": "r2SCAN", "axes": false}, "run_in": "r²SCAN", "by_quantity": ["bulk modulus: r²SCAN, Reuss's bound at 300 K", "Grüneisen parameter, linear thermal expansion: r²SCAN, quasi-harmonic to first order, at 300 K", "heat capacity: r²SCAN, quasi-harmonic to first order, at constant pressure, with the electrons' part, if any, at 300 K", "mean linear thermal expansion: r²SCAN, quasi-harmonic to first order"], "in_general": "Phonons at a few wavevectors are calculated with the crystal pulled and pushed, after relaxing it in the chosen functional. Grüneisen's relation gives the expansion, at the volume of 0 K. Further anharmonicity and magnetic disorder are left out. For 50 simple crystals at 300 K, PBEsol and r²SCAN were typically 5–10% off measurement, and one time in ten a quarter off (Adachi, 2009; Corruccini and Gniewek, 1961; others). The DFT code gives the forces and stresses. Our own scripts take the compliance and the phonons by finite differences, and sum over the modes. Learned potentials, on structures that they relaxed, usually guide the choice of wavevectors and swelling.", "caveats": ["Learned potentials only chose its wavevectors and screened its stability.", "Here the full approximation takes each frequency as a straight line in the strain. In our test on seven cubic crystals, a fifth to a third of its rise over the first-order value came from that simplification.", "This first-order formula was chosen here over the full quasi-harmonic one because it matched measured expansions better, and this crystal may have been among those compared."]}, "structure": {"cell": {"a": 5.526}, "sites": [["Y", "4a", 0, 0, 0], ["S", "4b", 0.5, 0.5, 0.5]], "relaxed_in": "r²SCAN", "starting_structure": "a measured one from the Crystallography Open Database"}, "values": {"mean_linear_thermal_expansion_at_300_K_by_r²SCAN_in_10⁻⁶/K": 11.6, "mean_linear_thermal_expansion_from_300_to_1000_K_by_r²SCAN_in_10⁻⁶/K": 12.4, "mean_Grüneisen_parameter_at_300_K_by_r²SCAN": 1.86, "thermal_pressure_coefficient_at_300_K_by_r²SCAN_in_MPa/K": 3.38, "Reuss_bulk_modulus_at_300_K_by_r²SCAN_in_GPa": "94.9 (and 99.3 at 0 K without vibrations)", "heat_capacity_at_constant_pressure_at_300_K_by_r²SCAN_in_J/(K·mol_of_atoms)": 23.7, "volume_at_300_K_with_vibrations_by_r²SCAN_in_Å³_per_atom": "21.35 (and 21.09 without them)", "mean_linear_thermal_expansion_at_300_K_in_the_full_quasi-harmonic_approximation_by_r²SCAN_in_10⁻⁶/K": 12.3, "share_of_the_positive_part_of_the_expansion_at_300_K_that_modes_with_a_negative_Grüneisen_parameter_cancel_by_r²SCAN_in_%": 0}, "notes_on_the_results": {"notes": ["Thermal expansion, quasi-harmonic to first order, in the DFT code with r²SCAN. The phonons are frozen waves at 5 special wavevectors, in supercells of up to 8 atoms, with the crystal pulled and pushed by up to 0.8%. The wavevectors were chosen by the learned potentials PET-OMAD and PET-MAD, which give 10.6 and 12.1 × 10⁻⁶/K for the mean coefficient, on structures that the potentials relaxed and DFT didn't. In our tests such a set typically missed a denser one's mean coefficient by 1%, and one time in ten by 4%.", "At 300 K the mean linear coefficient is 11.6 × 10⁻⁶/K. The mean coefficient is 7.0 at 100 K, 10.5 at 200 K, 12.0 at 400 K, 12.3 at 500 K, 12.5 at 700 K, 12.7 at 1000 K and 12.9 at 1300 K, and averages 12.4 from 300 to 1000 K. The modes and the stiffness are kept as at 0 K, so a real crystal's coefficient usually rises further when hot.", "At 300 K the coefficient is the mean Grüneisen parameter, 1.86, times the heat capacity, 1.82 J/(K cm³), over three times the bulk modulus, 97.4 GPa by Reuss's bound, all at the volume that zero-point motion gives at 0 K. The first two multiply to the thermal pressure coefficient, by which the pressure rises at fixed volume: 3.38 MPa/K. The full quasi-harmonic approximation, which lets the crystal soften as it swells, gives 12.3 × 10⁻⁶/K, which is no surer. Here the full approximation takes each frequency as a straight line in the strain. In our test on seven cubic crystals, a fifth to a third of its rise over the first-order value came from that simplification.", "The lower half of the modes, at 106 cm⁻¹ on average and with 89% of their kinetic energy on Y, have a Grüneisen parameter of 1.88, and add 6.2 × 10⁻⁶/K to the mean coefficient. For the upper half (282 cm⁻¹, 89% on S) those are 1.84 and 5.3. In our test, a finer set of wavevectors typically moved such a parameter by under 0.1, but by up to 0.4, and a frequency by up to 6%. The electrons add 0.1 × 10⁻⁶/K to the mean coefficient. No mode at these wavevectors has a negative Grüneisen parameter.", "Zero-point motion changes the static crystal's volume by +0.52%, and warming to 300 K by a further +0.70%, which makes 21.35 Å³ per atom. That takes the bulk modulus from the static crystal's 99.3 GPa to 94.9. The heat capacity at 300 K is 23.3 J/(K·mol of atoms) at constant volume, and 23.7 at constant pressure. Of each, 0.3 is the electrons'.", "The calculated modes' frequencies follow, in cm⁻¹ at the volume of 0 K, with each one's Grüneisen parameter under an even pressure in brackets. At q = (1/4, 1/4, 1/4), which stands for 12.5% of the zone: 2 × 94 (2.02), 118 (1.81), 282 (1.87), 2 × 283 (1.82). At q = (1/2, 0, 0), which stands for 12.5% of the zone: 2 × 73 (0.32), 120 (2.82), 279 (1.73), 2 × 281 (1.98). At q = (3/4, 1/4, 1/4), which stands for 37.5% of the zone: 91 (2.84), 115 (1.92), 116 (1.61), 279 (1.84), 280 (1.88), 288 (1.81). At q = (1/2, 1/2, 0), which stands for 25.0% of the zone: 93 (0.57), 118 (3.16), 131 (2.34), 275 (1.68), 280 (2.05), 285 (1.66). At W, which stands for 12.5% of the zone: 2 × 104 (0.88), 114 (3.02), 278 (1.69), 2 × 284 (2.00). Here q is in the reciprocal axes of the conventional cell.", "In DFT the crystal is stable at the wavevectors that were calculated, near the volume that zero-point motion gives it, and hasn't been tested elsewhere. The electrons are smeared by 0.25 eV, which can hide an instability that comes from states near the Fermi level. The crystal is stable throughout the zone in the learned potentials PET-OMAD, PET-MAD and PET-OMat, on structures that the potentials relaxed and DFT didn't. Left out are defects, melting and other changes of phase, and any anharmonicity beyond the modes' shift with strain."], "on_the_method": {"caveats": ["The wavevectors were chosen by the learned potentials PET-OMAD and PET-MAD, which give 10.6 and 12.1 × 10⁻⁶/K for the mean coefficient, on structures that the potentials relaxed and DFT didn't. In our tests such a set typically missed a denser one's mean coefficient by 1%, and one time in ten by 4%.", "For the upper half (282 cm⁻¹, 89% on S) those are 1.84 and 5.3. In our test, a finer set of wavevectors typically moved such a parameter by under 0.1, but by up to 0.4, and a frequency by up to 6%."]}}, "run_times": {"this_calculation": ["The learned potential PET-OMAD, relaxation, and quasi-harmonic phonons in supercells (2-atom unit cell): 24 s on 4 vCPUs (AMD EPYC).", "The learned potential PET-MAD, relaxation, and quasi-harmonic phonons in supercells (2-atom unit cell): 31 s on 4 vCPUs (AMD EPYC).", "The learned potential PET-OMat, relaxation, and quasi-harmonic phonons in supercells (2-atom unit cell): 22 s on 4 vCPUs (AMD EPYC).", "r²SCAN single point, 18 runs: from 3 s (2 atoms, 17×17×17 k-mesh) to 37 s (8 atoms, 180 k-points) on 4 vCPUs, summing to 5.8 min.", "Together these used 28 vCPU-minutes."]}}